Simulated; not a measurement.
{"material": "amorphous Hf₀.₇Sr₀.₃O₁.₀₃N₀.₄₄ on GaN", "family": "amorphous insulators on GaN and silicon carbide", "design": {"channel": "GaN", "host": "Hf", "guest": "Sr", "share": 0.3, "nitrogen": 0.3}, "what": "one periodic stack of amorphous Hf₀.₇Sr₀.₃O₁.₀₃N₀.₄₄ and GaN(0001), with two interfaces", "formula": "Ga120Hf31Sr13H18N142O51", "method": "Quenched from the melt with the learned potential PET-MAD, and partly relaxed in r²SCAN with the channel's inner planes held. The barriers use this stack's line-up, HSE06 edges for the channel, and dielectric-dependent PBE0 edges for the vibrating glass. The channel is two mirrored halves, whose backs are capped with hydrogen and face each other across a gap.", "check_against_measurements": {"summary": "Barriers for holes were compared with 18 photoemission values from three groups, mostly of simple oxides on GaN. A change of insulator within one group's values was 0.63 eV off, against 1.03 eV for predicting no change, but among the metal oxides alone it was hardly better than predicting no change. Barriers for electrons failed the same check (1.6 eV off, no better than no change), and oxynitrides, the interface's own dipole and the other properties are unchecked.", "properties": {"barrier for holes": {"bar": "missed, with an error in a change of 0.63 eV, where 0.5 was allowed and predicting no change gives 1.03", "least_change_taken_as_resolved": "0.65 eV"}}, "failed": {"barrier for electrons": "an error in a change of 1.63 eV, against a bar of 0.50 and 1.60 for predicting no change"}}, "known_limit": "Against 12 measured cases on GaN and SiC, ten of this method's conduction edges were within about 0.8 eV, as often high as low. MgO's was about 3 eV too low, and that of an oxide of Al and Ti 1.5 eV too high. So a change in the barrier for electrons between insulators was no better than predicting none.", "caveats": ["By our own rule, a cell is partly crystallised if its cations' strongest Bragg peak is over half a perfect crystal's. Glassy ones have 0.15 to 0.4 of it, and some lie between.", "The hybrid's gaps of these glasses can miss those of real films by about 2 eV either way. Silica's is 9.9 eV against a measured 8.9 (Afanas'ev and Stesmans, 2000), and MgO's barriers on GaN are 2.3 eV for holes and 0.1 for electrons, against a measured 1.2 and 2.8 (Supardan and colleagues, 2019)."], "against_photoemission": "This very pair wasn't compared. In the check's HfO₂ on GaN, the barrier for holes is 0.31 eV above the median of 2 series of measurements (whose values span 1.3 eV). Nitrogen moves the valence edge, and this design may miss by another amount.", "quench_ps": 13.8, "partly_crystallised": false, "strongest_bragg_peak_of_the_cations": 0.198, "barriers_ev": {"electrons": 1.643, "holes": -0.52}, "r2scan_gap_at_one_k_point_ev": 1.365, "largest_force_left_ev_angstrom": 0.425, "structure_from_learned_potential": {"lattice_angstrom": [[9.567, 5.524, 0.0], [-9.567, 5.524, 0.0], [0.0, 0.0, 47.269]], "sites_fractional": [["Ga", 0.9965, 0.5018, 0.5931], ["Ga", 0.1642, 0.8368, 0.5935], ["Ga", 0.9985, 0.0052, 0.5928], ["Ga", 0.1612, 0.3346, 0.5936], ["Ga", 0.33, 0.6713, 0.594], ["Ga", 0.3319, 0.1703, 0.5934], ["Ga", 0.4969, 0.5015, 0.5926], ["Ga", 0.6633, 0.836, 0.5921], ["Ga", 0.4956, 0.0033, 0.5932], ["Ga", 0.6648, 0.3355, 0.5949], ["Ga", 0.8305, 0.669, 0.5927], ["Ga", 0.8283, 0.168, 0.5935], ["N", 0.1627, 0.6692, 0.5804], ["N", 0.3291, 0.0023, 0.58], ["N", 0.1666, 0.1721, 0.5802], ["N", 0.3293, 0.5027, 0.5806], ["N", 0.496, 0.8362, 0.5797], ["N", 0.498, 0.3358, 0.5799], ["N", 0.6638, 0.6683, 0.5799], ["N", 0.8303, 0.0025, 0.5799], ["N", 0.6622, 0.1683, 0.5803], ["N", 0.8319, 0.5029, 0.5801], ["N", 0.9978, 0.8357, 0.58], ["N", 0.9967, 0.3357, 0.58], ["Ga", 0.1662, 0.6669, 0.5387], ["Ga", 0.3328, 0.0003, 0.5385], ["Ga", 0.1672, 0.1677, 0.5386], ["Ga", 0.3327, 0.5003, 0.5388], ["Ga", 0.4992, 0.8337, 0.5384], ["Ga", 0.5001, 0.3335, 0.5387], ["Ga", 0.6664, 0.6667, 0.5383], ["Ga", 0.8331, 0.0006, 0.5385], ["Ga", 0.6661, 0.1671, 0.5388], ["Ga", 0.833, 0.5, 0.5387], ["Ga", 1.0, 0.8335, 0.5386], ["Ga", 0.9998, 0.3337, 0.5385], ["N", 0.0, 0.5, 0.5251], ["N", 0.1667, 0.8333, 0.5251], ["N", 0.0, 0.0, 0.5251], ["N", 0.1667, 0.3333, 0.5251], ["N", 0.3333, 0.6667, 0.5251], ["N", 0.3333, 0.1667, 0.5251], ["N", 0.5, 0.5, 0.5251], ["N", 0.6667, 0.8333, 0.5251], ["N", 0.5, 0.0, 0.5251], ["N", 0.6667, 0.3333, 0.5251], ["N", 0.8333, 0.6667, 0.5251], ["N", 0.8333, 0.1667, 0.5251], ["Ga", 0.0, 0.5, 0.4837], ["Ga", 0.1667, 0.8333, 0.4837], ["Ga", 0.0, 0.0, 0.4837], ["Ga", 0.1667, 0.3333, 0.4837], ["Ga", 0.3333, 0.6667, 0.4837], ["Ga", 0.3333, 0.1667, 0.4837], ["Ga", 0.5, 0.5, 0.4837], ["Ga", 0.6667, 0.8333, 0.4837], ["Ga", 0.5, 0.0, 0.4837], ["Ga", 0.6667, 0.3333, 0.4837], ["Ga", 0.8333, 0.6667, 0.4837], ["Ga", 0.8333, 0.1667, 0.4837], ["N", 0.1667, 0.6667, 0.4701], ["N", 0.3333, 1.0, 0.4701], ["N", 0.1667, 0.1667, 0.4701], ["N", 0.3333, 0.5, 0.4701], ["N", 0.5, 0.8333, 0.4701], ["N", 0.5, 0.3333, 0.4701], ["N", 0.6667, 0.6667, 0.4701], ["N", 0.8333, 1.0, 0.4701], ["N", 0.6667, 0.1667, 0.4701], ["N", 0.8333, 0.5, 0.4701], ["N", 0.0, 0.8333, 0.4701], ["N", 1.0, 0.3333, 0.4701], ["Ga", 0.1667, 0.6667, 0.4287], ["Ga", 0.3333, 1.0, 0.4287], ["Ga", 0.1667, 0.1667, 0.4287], ["Ga", 0.3333, 0.5, 0.4287], ["Ga", 0.5, 0.8333, 0.4287], ["Ga", 0.5, 0.3333, 0.4287], ["Ga", 0.6667, 0.6667, 0.4287], ["Ga", 0.8333, 1.0, 0.4287], ["Ga", 0.6667, 0.1667, 0.4287], ["Ga", 0.8333, 0.5, 0.4287], ["Ga", 0.0, 0.8333, 0.4287], ["Ga", 1.0, 0.3333, 0.4287], ["N", 0.0, 0.5, 0.4152], ["N", 0.1667, 0.8333, 0.4152], ["N", 0.0, 0.0, 0.4152], ["N", 0.1667, 0.3333, 0.4152], ["N", 0.3333, 0.6667, 0.4152], ["N", 0.3333, 0.1667, 0.4152], ["N", 0.5, 0.5, 0.4152], ["N", 0.6667, 0.8333, 0.4152], ["N", 0.5, 0.0, 0.4152], ["N", 0.6667, 0.3333, 0.4152], ["N", 0.8333, 0.6667, 0.4152], ["N", 0.8333, 0.1667, 0.4152], ["Ga", 0.0, 0.5, 0.3738], ["Ga", 0.1667, 0.8333, 0.3738], ["Ga", 0.0, 0.0, 0.3738], ["Ga", 0.1667, 0.3333, 0.3738], ["Ga", 0.3333, 0.6667, 0.3738], ["Ga", 0.3333, 0.1667, 0.3738], ["Ga", 0.5, 0.5, 0.3738], ["Ga", 0.6667, 0.8333, 0.3738], ["Ga", 0.5, 0.0, 0.3738], ["Ga", 0.6667, 0.3333, 0.3738], ["Ga", 0.8333, 0.6667, 0.3738], ["Ga", 0.8333, 0.1667, 0.3738], ["N", 0.1667, 0.6667, 0.3602], ["N", 0.3333, 1.0, 0.3602], ["N", 0.1667, 0.1667, 0.3602], ["N", 0.3333, 0.5, 0.3602], ["N", 0.5, 0.8333, 0.3602], ["N", 0.5, 0.3333, 0.3602], ["N", 0.6667, 0.6667, 0.3602], ["N", 0.8333, 1.0, 0.3602], ["N", 0.6667, 0.1667, 0.3602], ["N", 0.8333, 0.5, 0.3602], ["N", 0.0, 0.8333, 0.3602], ["N", 1.0, 0.3333, 0.3602], ["H", 0.3333, 1.0, 0.3387], ["H", 0.1667, 0.1667, 0.3387], ["H", 0.3333, 0.5, 0.3387], ["H", 0.5, 0.8333, 0.3387], ["H", 0.6667, 0.6667, 0.3387], ["H", 0.6667, 0.1667, 0.3387], ["H", 0.8333, 0.5, 0.3387], ["H", 0.0, 0.8333, 0.3387], ["H", 1.0, 0.3333, 0.3387], ["Ga", 0.9977, 0.5089, 0.9985], ["Ga", 0.1669, 0.8364, 0.0096], ["Ga", 0.003, 0.0096, 0.9977], ["Ga", 0.1672, 0.3366, 0.9987], ["Ga", 0.334, 0.6724, 0.9988], ["Ga", 0.3293, 0.172, 0.9942], ["Ga", 0.4939, 0.5023, 0.0003], ["Ga", 0.6629, 0.8351, 0.0007], ["Ga", 0.5027, 0.0035, 0.9998], ["Ga", 0.6679, 0.3388, 0.9993], ["Ga", 0.8271, 0.6683, 0.0004], ["Ga", 0.8329, 0.171, 0.0075], ["N", 0.1657, 0.6676, 0.0143], ["N", 0.3352, 0.0065, 0.0124], ["N", 0.1676, 0.1712, 0.0133], ["N", 0.3279, 0.5044, 0.0136], ["N", 0.4986, 0.8364, 0.014], ["N", 0.4974, 0.3338, 0.0117], ["N", 0.664, 0.6703, 0.0142], ["N", 0.8324, 0.0022, 0.0138], ["N", 0.6657, 0.1716, 0.0142], ["N", 0.8324, 0.5049, 0.0139], ["N", 0.9973, 0.8375, 0.0125], ["N", 0.9998, 0.3412, 0.0124], ["Ga", 0.167, 0.6642, 0.0559], ["Ga", 0.3366, 0.0046, 0.0552], ["Ga", 0.1678, 0.1675, 0.0541], ["Ga", 0.3327, 0.5005, 0.0547], ["Ga", 0.4995, 0.8331, 0.055], ["Ga", 0.4989, 0.333, 0.0537], ["Ga", 0.6657, 0.6665, 0.0552], ["Ga", 0.8334, 0.9985, 0.0556], ["Ga", 0.6652, 0.1676, 0.0559], ["Ga", 0.8332, 0.5002, 0.0549], ["Ga", 0.9969, 0.8338, 0.0556], ["Ga", 0.0027, 0.3363, 0.0552], ["N", 0.0, 0.5, 0.0685], ["N", 0.1667, 0.8333, 0.0685], ["N", 0.0, 0.0, 0.0685], ["N", 0.1667, 0.3333, 0.0685], ["N", 0.3333, 0.6667, 0.0685], ["N", 0.3333, 0.1667, 0.0685], ["N", 0.5, 0.5, 0.0685], ["N", 0.6667, 0.8333, 0.0685], ["N", 0.5, 0.0, 0.0685], ["N", 0.6667, 0.3333, 0.0685], ["N", 0.8333, 0.6667, 0.0685], ["N", 0.8333, 0.1667, 0.0685], ["Ga", 0.0, 0.5, 0.1099], ["Ga", 0.1667, 0.8333, 0.1099], ["Ga", 0.0, 0.0, 0.1099], ["Ga", 0.1667, 0.3333, 0.1099], ["Ga", 0.3333, 0.6667, 0.1099], ["Ga", 0.3333, 0.1667, 0.1099], ["Ga", 0.5, 0.5, 0.1099], ["Ga", 0.6667, 0.8333, 0.1099], ["Ga", 0.5, 0.0, 0.1099], ["Ga", 0.6667, 0.3333, 0.1099], ["Ga", 0.8333, 0.6667, 0.1099], ["Ga", 0.8333, 0.1667, 0.1099], ["N", 0.1667, 0.6667, 0.1234], ["N", 0.3333, 1.0, 0.1234], ["N", 0.1667, 0.1667, 0.1234], ["N", 0.3333, 0.5, 0.1234], ["N", 0.5, 0.8333, 0.1234], ["N", 0.5, 0.3333, 0.1234], ["N", 0.6667, 0.6667, 0.1234], ["N", 0.8333, 1.0, 0.1234], ["N", 0.6667, 0.1667, 0.1234], ["N", 0.8333, 0.5, 0.1234], ["N", 0.0, 0.8333, 0.1234], ["N", 1.0, 0.3333, 0.1234], ["Ga", 0.1667, 0.6667, 0.1648], ["Ga", 0.3333, 1.0, 0.1648], ["Ga", 0.1667, 0.1667, 0.1648], ["Ga", 0.3333, 0.5, 0.1648], ["Ga", 0.5, 0.8333, 0.1648], ["Ga", 0.5, 0.3333, 0.1648], ["Ga", 0.6667, 0.6667, 0.1648], ["Ga", 0.8333, 1.0, 0.1648], ["Ga", 0.6667, 0.1667, 0.1648], ["Ga", 0.8333, 0.5, 0.1648], ["Ga", 0.0, 0.8333, 0.1648], ["Ga", 1.0, 0.3333, 0.1648], ["N", 0.0, 0.5, 0.1784], ["N", 0.1667, 0.8333, 0.1784], ["N", 0.0, 0.0, 0.1784], ["N", 0.1667, 0.3333, 0.1784], ["N", 0.3333, 0.6667, 0.1784], ["N", 0.3333, 0.1667, 0.1784], ["N", 0.5, 0.5, 0.1784], ["N", 0.6667, 0.8333, 0.1784], ["N", 0.5, 0.0, 0.1784], ["N", 0.6667, 0.3333, 0.1784], ["N", 0.8333, 0.6667, 0.1784], ["N", 0.8333, 0.1667, 0.1784], ["Ga", 0.0, 0.5, 0.2198], ["Ga", 0.1667, 0.8333, 0.2198], ["Ga", 0.0, 0.0, 0.2198], ["Ga", 0.1667, 0.3333, 0.2198], ["Ga", 0.3333, 0.6667, 0.2198], ["Ga", 0.3333, 0.1667, 0.2198], ["Ga", 0.5, 0.5, 0.2198], ["Ga", 0.6667, 0.8333, 0.2198], ["Ga", 0.5, 0.0, 0.2198], ["Ga", 0.6667, 0.3333, 0.2198], ["Ga", 0.8333, 0.6667, 0.2198], ["Ga", 0.8333, 0.1667, 0.2198], ["N", 0.1667, 0.6667, 0.2333], ["N", 0.3333, 1.0, 0.2333], ["N", 0.1667, 0.1667, 0.2333], ["N", 0.3333, 0.5, 0.2333], ["N", 0.5, 0.8333, 0.2333], ["N", 0.5, 0.3333, 0.2333], ["N", 0.6667, 0.6667, 0.2333], ["N", 0.8333, 1.0, 0.2333], ["N", 0.6667, 0.1667, 0.2333], ["N", 0.8333, 0.5, 0.2333], ["N", 0.0, 0.8333, 0.2333], ["N", 1.0, 0.3333, 0.2333], ["H", 0.3333, 1.0, 0.2549], ["H", 0.1667, 0.1667, 0.2549], ["H", 0.3333, 0.5, 0.2549], ["H", 0.5, 0.8333, 0.2549], ["H", 0.6667, 0.6667, 0.2549], ["H", 0.6667, 0.1667, 0.2549], ["H", 0.8333, 0.5, 0.2549], ["H", 0.0, 0.8333, 0.2549], ["H", 1.0, 0.3333, 0.2549], ["Hf", 0.3179, 0.5093, 0.6554], ["Sr", 0.8921, 0.7264, 0.7219], ["Sr", 0.6813, 0.7866, 0.7716], ["O", 0.9922, 0.6852, 0.6759], ["Hf", 0.7965, 0.2028, 0.8892], ["O", 0.9718, 0.1705, 0.6859], ["Sr", 0.383, 0.9788, 0.8628], ["Hf", 0.9714, 0.5749, 0.8735], ["Hf", 0.3248, 0.791, 0.7262], ["Sr", 0.4355, 0.4938, 0.7257], ["O", 0.1231, 0.019, 0.9035], ["O", 0.4159, 0.6904, 0.7357], ["O", 0.6316, 0.9886, 0.6854], ["O", 0.3408, 0.3592, 0.6785], ["O", 0.4047, 0.197, 0.843], ["O", 0.7471, 0.119, 0.7322], ["Hf", 0.5092, 0.3408, 0.6578], ["O", 0.8765, 0.9419, 0.8044], ["O", 0.4342, 0.3618, 0.7708], ["O", 0.5309, 0.0168, 0.9617], ["O", 0.8581, 0.939, 0.8625], ["O", 0.6417, 0.8231, 0.6314], ["O", 0.1506, 0.3471, 0.6341], ["N", 0.8247, 0.8445, 0.6806], ["Sr", 0.0569, 0.8696, 0.8064], ["O", 0.8711, 0.4021, 0.9056], ["Hf", 0.8027, 0.0323, 0.8292], ["O", 0.615, 0.653, 0.8576], ["Hf", 0.8049, 0.9979, 0.7033], ["O", 0.2576, 0.8228, 0.8197], ["N", 0.627, 0.2873, 0.7421], ["O", 0.5488, 0.0867, 0.8084], ["O", 0.2298, 0.3342, 0.8999], ["Hf", 0.5083, 0.8532, 0.6554], ["Hf", 0.0372, 0.4744, 0.7203], ["O", 0.6473, 0.4943, 0.9164], ["Hf", 0.1605, 0.1839, 0.9349], ["N", 0.7951, 0.8224, 0.9123], ["Hf", 0.818, 0.5012, 0.6599], ["N", 0.9056, 0.2169, 0.8534], ["O", 0.0031, 0.5478, 0.9602], ["Hf", 0.6588, 0.826, 0.8807], ["N", 0.9642, 0.7431, 0.8528], ["Hf", 0.9967, 0.8686, 0.6568], ["N", 0.3193, 0.6758, 0.6343], ["N", 0.5716, 0.431, 0.8188], ["O", 0.8293, 0.6824, 0.633], ["Hf", 0.3358, 0.0229, 0.6609], ["O", 0.701, 0.3447, 0.9608], ["O", 0.4923, 0.6714, 0.6767], ["Hf", 0.9595, 0.8602, 0.8862], ["Hf", 0.6279, 0.2864, 0.8326], ["Hf", 0.6754, 0.1711, 0.7712], ["N", 0.2509, 0.3752, 0.8328], ["Hf", 0.756, 0.6105, 0.8347], ["O", 0.1942, 0.2177, 0.727], ["Hf", 0.6477, 0.4499, 0.7742], ["O", 0.6705, 0.5933, 0.7451], ["O", 0.472, 0.9868, 0.6329], ["N", 0.9965, 0.0227, 0.9588], ["O", 0.3305, 0.8389, 0.6812], ["N", 0.8556, 0.37, 0.6888], ["Hf", 0.4135, 0.8957, 0.7935], ["N", 0.4819, 0.1763, 0.6848], ["Hf", 0.1634, 0.1831, 0.6882], ["Hf", 0.6684, 0.6814, 0.6593], ["O", 0.9701, 0.6874, 0.9093], ["O", 0.8009, 0.6532, 0.9612], ["Hf", 0.6649, 0.2131, 0.7065], ["O", 0.4851, 0.5311, 0.9629], ["Sr", 0.3517, 0.141, 0.744], ["O", 0.4917, 0.7756, 0.7979], ["O", 0.5062, 0.6996, 0.9105], ["N", 0.6632, 0.5158, 0.6803], ["Sr", 0.4639, 0.41, 0.8777], ["O", 0.937, 0.1755, 0.9154], ["N", 0.1615, 0.0015, 0.6829], ["O", 0.6689, 0.9956, 0.9087], ["O", 0.21, 0.1123, 0.7903], ["O", 0.9957, 0.5045, 0.6346], ["N", 0.355, 0.9005, 0.9117], ["Sr", 0.9773, 0.4063, 0.8052], ["O", 0.8381, 0.188, 0.6318], ["Sr", 0.1616, 0.8757, 0.9403], ["N", 0.4178, 0.9581, 0.7531], ["Hf", 0.8308, 0.5102, 0.9371], ["O", 0.0361, 0.3785, 0.7543], ["Hf", 0.8293, 0.9882, 0.9361], ["O", 0.8603, 0.935, 0.737], ["N", 0.797, 0.4593, 0.8505], ["Hf", 0.6345, 0.6464, 0.9374], ["Sr", 0.5133, 0.1796, 0.9302], ["O", 0.0118, 0.0101, 0.6309], ["N", 0.6705, 0.3617, 0.6337], ["O", 0.8102, 0.6516, 0.7943], ["O", 0.3495, 0.1719, 0.6331], ["Hf", 0.3473, 0.285, 0.8113], ["Hf", 0.1597, 0.6721, 0.6596], ["O", 0.1617, 0.84, 0.6341], ["Sr", 0.0156, 0.1446, 0.7657], ["N", 0.3066, 0.1558, 0.9547], ["Hf", 0.4725, 0.8556, 0.9343], ["O", 0.6165, 0.1887, 0.8744], ["O", 0.824, 0.1474, 0.7931], ["N", 0.7432, 0.3466, 0.7942], ["N", 0.1605, 0.5038, 0.6825], ["O", 0.6126, 0.9209, 0.8494], ["N", 0.1288, 0.5271, 0.867], ["N", 0.1134, 0.6717, 0.7319], ["O", 0.6645, 0.842, 0.9609], ["Hf", 0.9708, 0.3191, 0.6577], ["O", 0.1614, 0.335, 0.9601], ["Hf", 0.1186, 0.3396, 0.8654], ["Sr", 0.1762, 0.5117, 0.9295], ["Sr", 0.3718, 0.6439, 0.8378], ["O", 0.3279, 0.7076, 0.9607], ["O", 0.4878, 0.5034, 0.6328]]}, "structure_after_r2scan": {"lattice_angstrom": [[9.567, 5.524, 0.0], [-9.567, 5.524, 0.0], [0.0, 0.0, 47.269]], "sites_fractional": [["Ga", 0.9965, 0.4971, 0.593], ["Ga", 0.1647, 0.8328, 0.5935], ["Ga", 0.9989, 0.0013, 0.5927], ["Ga", 0.1627, 0.3309, 0.5932], ["Ga", 0.3306, 0.6669, 0.5945], ["Ga", 0.3324, 0.1653, 0.5941], ["Ga", 0.4972, 0.4972, 0.5929], ["Ga", 0.6634, 0.8317, 0.5925], ["Ga", 0.4961, 0.9985, 0.5938], ["Ga", 0.6648, 0.3318, 0.5949], ["Ga", 0.8307, 0.6653, 0.5926], ["Ga", 0.8284, 0.1636, 0.5932], ["N", 0.1632, 0.6652, 0.5803], ["N", 0.3304, 0.9987, 0.5801], ["N", 0.1678, 0.168, 0.5801], ["N", 0.3304, 0.4992, 0.5803], ["N", 0.4968, 0.8327, 0.5798], ["N", 0.4975, 0.3315, 0.5799], ["N", 0.6637, 0.6646, 0.5798], ["N", 0.8304, 0.9981, 0.5798], ["N", 0.6621, 0.1642, 0.5803], ["N", 0.8322, 0.4994, 0.5798], ["N", 0.9983, 0.8322, 0.5798], ["N", 0.9973, 0.3317, 0.5797], ["Ga", 0.1663, 0.6666, 0.5389], ["Ga", 0.3332, 0.0, 0.5388], ["Ga", 0.1676, 0.1673, 0.5388], ["Ga", 0.333, 0.5001, 0.539], ["Ga", 0.4993, 0.8334, 0.5388], ["Ga", 0.4999, 0.3329, 0.5389], ["Ga", 0.6663, 0.6663, 0.5385], ["Ga", 0.833, 0.9999, 0.5386], ["Ga", 0.6658, 0.1665, 0.5391], ["Ga", 0.8331, 0.4997, 0.5388], ["Ga", 0.0, 0.8331, 0.5387], ["Ga", 0.9998, 0.3333, 0.5386], ["N", 0.0, 0.5, 0.5251], ["N", 0.1667, 0.8333, 0.5251], ["N", 0.0, 0.0, 0.5251], ["N", 0.1667, 0.3333, 0.5251], ["N", 0.3333, 0.6667, 0.5251], ["N", 0.3333, 0.1667, 0.5251], ["N", 0.5, 0.5, 0.5251], ["N", 0.6667, 0.8333, 0.5251], ["N", 0.5, 0.0, 0.5251], ["N", 0.6667, 0.3333, 0.5251], ["N", 0.8333, 0.6667, 0.5251], ["N", 0.8333, 0.1667, 0.5251], ["Ga", 0.0, 0.5, 0.4837], ["Ga", 0.1667, 0.8333, 0.4837], ["Ga", 0.0, 0.0, 0.4837], ["Ga", 0.1667, 0.3333, 0.4837], ["Ga", 0.3333, 0.6667, 0.4837], ["Ga", 0.3333, 0.1667, 0.4837], ["Ga", 0.5, 0.5, 0.4837], ["Ga", 0.6667, 0.8333, 0.4837], ["Ga", 0.5, 0.0, 0.4837], ["Ga", 0.6667, 0.3333, 0.4837], ["Ga", 0.8333, 0.6667, 0.4837], ["Ga", 0.8333, 0.1667, 0.4837], ["N", 0.1667, 0.6667, 0.4701], ["N", 0.3333, 1.0, 0.4701], ["N", 0.1667, 0.1667, 0.4701], ["N", 0.3333, 0.5, 0.4701], ["N", 0.5, 0.8333, 0.4701], ["N", 0.5, 0.3333, 0.4701], ["N", 0.6667, 0.6667, 0.4701], ["N", 0.8333, 1.0, 0.4701], ["N", 0.6667, 0.1667, 0.4701], ["N", 0.8333, 0.5, 0.4701], ["N", 0.0, 0.8333, 0.4701], ["N", 1.0, 0.3333, 0.4701], ["Ga", 0.1667, 0.6667, 0.4287], ["Ga", 0.3333, 1.0, 0.4287], ["Ga", 0.1667, 0.1667, 0.4287], ["Ga", 0.3333, 0.5, 0.4287], ["Ga", 0.5, 0.8333, 0.4287], ["Ga", 0.5, 0.3333, 0.4287], ["Ga", 0.6667, 0.6667, 0.4287], ["Ga", 0.8333, 1.0, 0.4287], ["Ga", 0.6667, 0.1667, 0.4287], ["Ga", 0.8333, 0.5, 0.4287], ["Ga", 0.0, 0.8333, 0.4287], ["Ga", 1.0, 0.3333, 0.4287], ["N", 0.0, 0.5, 0.4152], ["N", 0.1667, 0.8333, 0.4152], ["N", 0.0, 0.0, 0.4152], ["N", 0.1667, 0.3333, 0.4152], ["N", 0.3333, 0.6667, 0.4152], ["N", 0.3333, 0.1667, 0.4152], ["N", 0.5, 0.5, 0.4152], ["N", 0.6667, 0.8333, 0.4152], ["N", 0.5, 0.0, 0.4152], ["N", 0.6667, 0.3333, 0.4152], ["N", 0.8333, 0.6667, 0.4152], ["N", 0.8333, 0.1667, 0.4152], ["Ga", 0.0, 0.5, 0.3738], ["Ga", 0.1667, 0.8333, 0.3738], ["Ga", 0.0, 0.0, 0.3738], ["Ga", 0.1667, 0.3333, 0.3738], ["Ga", 0.3333, 0.6667, 0.3738], ["Ga", 0.3333, 0.1667, 0.3738], ["Ga", 0.5, 0.5, 0.3738], ["Ga", 0.6667, 0.8333, 0.3738], ["Ga", 0.5, 0.0, 0.3738], ["Ga", 0.6667, 0.3333, 0.3738], ["Ga", 0.8333, 0.6667, 0.3738], ["Ga", 0.8333, 0.1667, 0.3738], ["N", 0.1667, 0.6667, 0.3602], ["N", 0.3333, 1.0, 0.3602], ["N", 0.1667, 0.1667, 0.3602], ["N", 0.3333, 0.5, 0.3602], ["N", 0.5, 0.8333, 0.3602], ["N", 0.5, 0.3333, 0.3602], ["N", 0.6667, 0.6667, 0.3602], ["N", 0.8333, 1.0, 0.3602], ["N", 0.6667, 0.1667, 0.3602], ["N", 0.8333, 0.5, 0.3602], ["N", 0.0, 0.8333, 0.3602], ["N", 1.0, 0.3333, 0.3602], ["H", 0.3333, 1.0, 0.3387], ["H", 0.1667, 0.1667, 0.3387], ["H", 0.3333, 0.5, 0.3387], ["H", 0.5, 0.8333, 0.3387], ["H", 0.6667, 0.6667, 0.3387], ["H", 0.6667, 0.1667, 0.3387], ["H", 0.8333, 0.5, 0.3387], ["H", 0.0, 0.8333, 0.3387], ["H", 1.0, 0.3333, 0.3387], ["Ga", 0.0028, 0.506, 0.9988], ["Ga", 0.1696, 0.8342, 0.0097], ["Ga", 0.009, 0.0068, 0.998], ["Ga", 0.1717, 0.3327, 0.9986], ["Ga", 0.3391, 0.671, 0.9984], ["Ga", 0.3359, 0.1694, 0.9944], ["Ga", 0.4983, 0.5002, 0.0001], ["Ga", 0.6684, 0.8325, 0.0002], ["Ga", 0.5083, 0.0006, 0.9993], ["Ga", 0.6735, 0.3369, 0.9989], ["Ga", 0.8314, 0.6645, 0.0001], ["Ga", 0.8351, 0.1691, 0.0065], ["N", 0.1709, 0.6667, 0.0143], ["N", 0.3399, 0.0028, 0.0126], ["N", 0.1733, 0.1691, 0.0136], ["N", 0.332, 0.5026, 0.0135], ["N", 0.504, 0.8341, 0.0139], ["N", 0.5033, 0.333, 0.0119], ["N", 0.6685, 0.668, 0.0142], ["N", 0.8367, 0.0015, 0.0134], ["N", 0.6686, 0.1694, 0.0145], ["N", 0.8375, 0.5025, 0.0141], ["N", 1.0, 0.8337, 0.0134], ["N", 0.0038, 0.3378, 0.0124], ["Ga", 0.1675, 0.664, 0.0557], ["Ga", 0.3374, 0.0045, 0.0549], ["Ga", 0.1685, 0.1675, 0.054], ["Ga", 0.3332, 0.5004, 0.0543], ["Ga", 0.5002, 0.8329, 0.0546], ["Ga", 0.4999, 0.3329, 0.0535], ["Ga", 0.6662, 0.6663, 0.0549], ["Ga", 0.8336, 0.9986, 0.0552], ["Ga", 0.6656, 0.1675, 0.0556], ["Ga", 0.8334, 0.5, 0.0547], ["Ga", 0.997, 0.8333, 0.0554], ["Ga", 0.0028, 0.3356, 0.0548], ["N", 0.0, 0.5, 0.0685], ["N", 0.1667, 0.8333, 0.0685], ["N", 0.0, 0.0, 0.0685], ["N", 0.1667, 0.3333, 0.0685], ["N", 0.3333, 0.6667, 0.0685], ["N", 0.3333, 0.1667, 0.0685], ["N", 0.5, 0.5, 0.0685], ["N", 0.6667, 0.8333, 0.0685], ["N", 0.5, 0.0, 0.0685], ["N", 0.6667, 0.3333, 0.0685], ["N", 0.8333, 0.6667, 0.0685], ["N", 0.8333, 0.1667, 0.0685], ["Ga", 0.0, 0.5, 0.1099], ["Ga", 0.1667, 0.8333, 0.1099], ["Ga", 0.0, 0.0, 0.1099], ["Ga", 0.1667, 0.3333, 0.1099], ["Ga", 0.3333, 0.6667, 0.1099], ["Ga", 0.3333, 0.1667, 0.1099], ["Ga", 0.5, 0.5, 0.1099], ["Ga", 0.6667, 0.8333, 0.1099], ["Ga", 0.5, 0.0, 0.1099], ["Ga", 0.6667, 0.3333, 0.1099], ["Ga", 0.8333, 0.6667, 0.1099], ["Ga", 0.8333, 0.1667, 0.1099], ["N", 0.1667, 0.6667, 0.1234], ["N", 0.3333, 1.0, 0.1234], ["N", 0.1667, 0.1667, 0.1234], ["N", 0.3333, 0.5, 0.1234], ["N", 0.5, 0.8333, 0.1234], ["N", 0.5, 0.3333, 0.1234], ["N", 0.6667, 0.6667, 0.1234], ["N", 0.8333, 1.0, 0.1234], ["N", 0.6667, 0.1667, 0.1234], ["N", 0.8333, 0.5, 0.1234], ["N", 0.0, 0.8333, 0.1234], ["N", 1.0, 0.3333, 0.1234], ["Ga", 0.1667, 0.6667, 0.1648], ["Ga", 0.3333, 1.0, 0.1648], ["Ga", 0.1667, 0.1667, 0.1648], ["Ga", 0.3333, 0.5, 0.1648], ["Ga", 0.5, 0.8333, 0.1648], ["Ga", 0.5, 0.3333, 0.1648], ["Ga", 0.6667, 0.6667, 0.1648], ["Ga", 0.8333, 1.0, 0.1648], ["Ga", 0.6667, 0.1667, 0.1648], ["Ga", 0.8333, 0.5, 0.1648], ["Ga", 0.0, 0.8333, 0.1648], ["Ga", 1.0, 0.3333, 0.1648], ["N", 0.0, 0.5, 0.1784], ["N", 0.1667, 0.8333, 0.1784], ["N", 0.0, 0.0, 0.1784], ["N", 0.1667, 0.3333, 0.1784], ["N", 0.3333, 0.6667, 0.1784], ["N", 0.3333, 0.1667, 0.1784], ["N", 0.5, 0.5, 0.1784], ["N", 0.6667, 0.8333, 0.1784], ["N", 0.5, 0.0, 0.1784], ["N", 0.6667, 0.3333, 0.1784], ["N", 0.8333, 0.6667, 0.1784], ["N", 0.8333, 0.1667, 0.1784], ["Ga", 0.0, 0.5, 0.2198], ["Ga", 0.1667, 0.8333, 0.2198], ["Ga", 0.0, 0.0, 0.2198], ["Ga", 0.1667, 0.3333, 0.2198], ["Ga", 0.3333, 0.6667, 0.2198], ["Ga", 0.3333, 0.1667, 0.2198], ["Ga", 0.5, 0.5, 0.2198], ["Ga", 0.6667, 0.8333, 0.2198], ["Ga", 0.5, 0.0, 0.2198], ["Ga", 0.6667, 0.3333, 0.2198], ["Ga", 0.8333, 0.6667, 0.2198], ["Ga", 0.8333, 0.1667, 0.2198], ["N", 0.1667, 0.6667, 0.2333], ["N", 0.3333, 1.0, 0.2333], ["N", 0.1667, 0.1667, 0.2333], ["N", 0.3333, 0.5, 0.2333], ["N", 0.5, 0.8333, 0.2333], ["N", 0.5, 0.3333, 0.2333], ["N", 0.6667, 0.6667, 0.2333], ["N", 0.8333, 1.0, 0.2333], ["N", 0.6667, 0.1667, 0.2333], ["N", 0.8333, 0.5, 0.2333], ["N", 0.0, 0.8333, 0.2333], ["N", 1.0, 0.3333, 0.2333], ["H", 0.3333, 1.0, 0.2549], ["H", 0.1667, 0.1667, 0.2549], ["H", 0.3333, 0.5, 0.2549], ["H", 0.5, 0.8333, 0.2549], ["H", 0.6667, 0.6667, 0.2549], ["H", 0.6667, 0.1667, 0.2549], ["H", 0.8333, 0.5, 0.2549], ["H", 0.0, 0.8333, 0.2549], ["H", 1.0, 0.3333, 0.2549], ["Hf", 0.3192, 0.4987, 0.6559], ["Sr", 0.893, 0.7097, 0.7202], ["Sr", 0.7299, 0.7864, 0.7746], ["O", 0.9904, 0.6751, 0.6736], ["Hf", 0.8237, 0.1947, 0.89], ["O", 0.9824, 0.162, 0.6862], ["Sr", 0.4219, 0.9661, 0.8618], ["Hf", 0.9977, 0.5658, 0.8738], ["Hf", 0.2791, 0.7465, 0.7257], ["Sr", 0.4387, 0.48, 0.728], ["O", 0.1383, 0.0088, 0.905], ["O", 0.3128, 0.5987, 0.7351], ["O", 0.6376, 0.9803, 0.6854], ["O", 0.3435, 0.3495, 0.679], ["O", 0.4327, 0.1815, 0.8427], ["O", 0.7536, 0.1007, 0.7313], ["Hf", 0.5098, 0.329, 0.6586], ["O", 0.9191, 0.9393, 0.8067], ["O", 0.4558, 0.3505, 0.7716], ["O", 0.55, 0.012, 0.9619], ["O", 0.8786, 0.9259, 0.8642], ["O", 0.639, 0.8127, 0.6315], ["O", 0.1553, 0.3389, 0.6331], ["N", 0.8254, 0.8326, 0.6801], ["Sr", 0.0952, 0.8562, 0.8054], ["O", 0.8943, 0.393, 0.9068], ["Hf", 0.8365, 0.0245, 0.8307], ["O", 0.6397, 0.6413, 0.8574], ["Hf", 0.8146, 0.9893, 0.7033], ["O", 0.3037, 0.8065, 0.8201], ["N", 0.6493, 0.2786, 0.7424], ["O", 0.5815, 0.0877, 0.8006], ["O", 0.2528, 0.3247, 0.9007], ["Hf", 0.5083, 0.842, 0.6566], ["Hf", 0.0321, 0.4454, 0.72], ["O", 0.6604, 0.4787, 0.9166], ["Hf", 0.1753, 0.174, 0.9351], ["N", 0.8095, 0.8039, 0.9126], ["Hf", 0.8195, 0.487, 0.66], ["N", 0.9356, 0.2073, 0.855], ["O", 0.0177, 0.5434, 0.9608], ["Hf", 0.6772, 0.8118, 0.8802], ["N", 0.9922, 0.7341, 0.8534], ["Hf", 0.998, 0.8601, 0.6561], ["N", 0.3202, 0.6653, 0.6344], ["N", 0.5992, 0.4209, 0.8193], ["O", 0.8271, 0.6739, 0.6323], ["Hf", 0.3363, 0.0094, 0.6615], ["O", 0.7168, 0.3372, 0.9614], ["O", 0.4935, 0.662, 0.6773], ["Hf", 0.9805, 0.8468, 0.887], ["Hf", 0.6599, 0.2794, 0.8317], ["Hf", 0.7404, 0.1936, 0.7705], ["N", 0.2798, 0.3637, 0.8332], ["Hf", 0.7839, 0.6011, 0.8347], ["O", 0.2139, 0.2131, 0.729], ["Hf", 0.6699, 0.4424, 0.774], ["O", 0.6792, 0.5859, 0.7464], ["O", 0.473, 0.9747, 0.6332], ["N", 0.0109, 0.0097, 0.9594], ["O", 0.3248, 0.8228, 0.6817], ["N", 0.8582, 0.3526, 0.6881], ["Hf", 0.441, 0.8886, 0.79], ["N", 0.484, 0.1645, 0.6854], ["Hf", 0.172, 0.1727, 0.6904], ["Hf", 0.669, 0.6702, 0.6591], ["O", 0.9896, 0.6767, 0.9102], ["O", 0.8083, 0.6401, 0.9615], ["Hf", 0.6696, 0.1958, 0.7059], ["O", 0.4926, 0.5226, 0.9627], ["Sr", 0.37, 0.1271, 0.7452], ["O", 0.5191, 0.7656, 0.7911], ["O", 0.5218, 0.6902, 0.9104], ["N", 0.6659, 0.5046, 0.6802], ["Sr", 0.4868, 0.3965, 0.876], ["O", 0.9581, 0.1626, 0.9169], ["N", 0.1616, 0.989, 0.6829], ["O", 0.6891, 0.9838, 0.9083], ["O", 0.2335, 0.1001, 0.7909], ["O", 0.9937, 0.4919, 0.6338], ["N", 0.3787, 0.9005, 0.9116], ["Sr", 0.0139, 0.4099, 0.8072], ["O", 0.8397, 0.1757, 0.6314], ["Sr", 0.185, 0.8658, 0.9406], ["N", 0.3511, 0.8983, 0.7543], ["Hf", 0.8475, 0.5018, 0.9367], ["O", 0.9961, 0.3392, 0.7556], ["Hf", 0.8453, 0.9717, 0.9359], ["O", 0.8814, 0.9332, 0.7366], ["N", 0.8248, 0.4501, 0.851], ["Hf", 0.6441, 0.6305, 0.9366], ["Sr", 0.5295, 0.1736, 0.9296], ["O", 0.0127, 0.0026, 0.6306], ["N", 0.6704, 0.3529, 0.6335], ["O", 0.8372, 0.6466, 0.7947], ["O", 0.3524, 0.1608, 0.6334], ["Hf", 0.3731, 0.2703, 0.8115], ["Hf", 0.1571, 0.6581, 0.6589], ["O", 0.1631, 0.8321, 0.6335], ["Sr", 0.0415, 0.1321, 0.7678], ["N", 0.3226, 0.1473, 0.9553], ["Hf", 0.4931, 0.8507, 0.9337], ["O", 0.6477, 0.1772, 0.8731], ["O", 0.8586, 0.1408, 0.7961], ["N", 0.7844, 0.3572, 0.7946], ["N", 0.1572, 0.4897, 0.6808], ["O", 0.636, 0.9054, 0.8473], ["N", 0.1552, 0.5181, 0.8669], ["N", 0.0701, 0.6324, 0.7294], ["O", 0.6773, 0.8329, 0.9609], ["Hf", 0.9766, 0.3056, 0.6569], ["O", 0.1719, 0.3252, 0.9603], ["Hf", 0.1479, 0.3326, 0.8655], ["Sr", 0.1973, 0.5043, 0.9291], ["Sr", 0.4018, 0.6353, 0.833], ["O", 0.3399, 0.7064, 0.9604], ["O", 0.4882, 0.4934, 0.6327]]}, "definitions": "The barrier for holes is the channel's valence edge less the insulator's, and that for electrons is the insulator's conduction edge less the channel's. By our own rule, the glass's valence edge passes over one filled level for every 20 anions, which in oxides usually puts it 0.2 to 0.7 eV under the highest, and with nitrogen can put it further. Its conduction edge passes over up to as many empty levels that are spread over fewer than ten atoms.", "run_times": ["r²SCAN and HSE06 on the channel's crystal (4 atoms): 11 s on 16 vCPUs (Intel Xeon).", "melt, quench and vibrations of the glass with PET-MAD, 6 runs (99 atoms): 633 to 1,628 s each on 4 vCPUs (AMD EPYC, Intel Xeon).", "r²SCAN relaxation of the glass in the DFT code, 6 runs (99 atoms): 252 to 571 s each on 16 vCPUs (Intel Xeon).", "levels of the glass in the DFT code, once with HSE06 and twice with dielectric-dependent PBE0, 6 runs (99 atoms): 800 to 1,305 s each on 16 vCPUs (Intel Xeon).", "melt and quench of the insulator on the channel with PET-MAD, 10 runs (285 atoms): 949 to 1,520 s each on 16 vCPUs (AMD EPYC).", "r²SCAN relaxation of the stack in the DFT code, 10 runs (375 atoms): 633 to 1,257 s each on 16 vCPUs (Intel Xeon)."]}